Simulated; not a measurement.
{"material": "amorphous SiO₂/largely crystalline HfO₂ with an oxide layer of 50% Gd and 50% Yb", "family": "dipole layers between amorphous silica and largely crystalline hafnia", "design": {"dopant": "Gd", "codopant": "Yb", "share": 50}, "added_cations_1e14_per_cm2": {"Gd": 3.63, "Yb": 3.63}, "method": "Learned potentials made this structure. NEP89 quenched the two films, and PET-MAD relaxed them, and then, with every mass set to 25 u, melted the middle of the stack at 5000 K, held it at 3200 K for 4.5 ps, cooled it to 1400 K in 9 ps and then to 100 K, and relaxed it. r²SCAN in VASP at 420 eV (PAW, Γ point, dipole correction) then relaxed it for up to 12 steps, towards 0.12 eV/Å. Atoms tagged 0 stayed where the potentials put them, and those tagged 2 moved as one body. A threshold shift is the vacuum step of a blank, which is the same stack with a layer of HfO₂, less this stack's. The learned potential is poor for open 4f shells, so it melted Y in place of Gd, and only the DFT relaxation tells the two apart. There Gd is trivalent, with its 4f electrons held in the core, so their levels are left out of the gap. The learned potential is poor for open 4f shells, so it melted Lu in place of Yb, and only the DFT relaxation tells the two apart. There Yb is trivalent, with its 4f electrons held in the core, so their levels are left out of the gap. Our DFT code has no PAW file of Eu, Gd or Yb with 4f in the core, so VASP calculated these cells. The undoped ones are our DFT code's.", "check_against_measurements": "This method missed its check: for six elements, differences between mean shifts were 0.32 V off, where 0.25 was allowed and predicting no change gives 0.44. That supports a large change's direction, and not its size. The other quantities are unchecked. Measured with Gd alone, in other stacks: about −0.35 V from a cap of unknown dose, though +0.11 V without the gate's silicon overlayer (Caraveo-Frescas et al., Applied Physics Letters, 2012). No measured shift was compared for Yb.", "limits": "There is no silicon channel, gate metal or fixed charge, and the layer was put at the interface by hand. The potentials have no explicit long-range electrostatics. PET-MAD's energies favour large dipoles more than r²SCAN's do, so it probably exaggerates differences between layers. The slab's free faces can set its gap. The melt's height is fixed by an assumed volume for each oxide, which the added thickness mostly repeats.", "note": "This is one small glass. Its step scatters from glass to glass by 0.6 to 1.2 V, depending on the layer, so only the mean of many is a prediction. A state's shares are of its weight inside VASP's PAW spheres, and another division would give other shares.", "zero_of_the_shifts": "The blank only adds HfO₂ to HfO₂, which should shift nothing, yet its vacuum step lies 0.26 ± 0.05 V from that of the stack with no layer, for an unknown cause. So the zero of these shifts is unsure by about that much, and those from the blank were mostly more negative than the measured ones.", "threshold_shift_of_all_cells_V": {"mean": -0.424, "standard_error": 0.083, "cells": 128, "mean_from_the_stack_with_no_layer": -0.159}, "r2SCAN": {"vacuum_step_hafnia_less_silica_eV": 0.05, "slab_gap_eV": 3.793, "highest_filled_state_shares": {"O": 0.93, "Si": 0.0, "Hf": 0.04, "Yb": 0.03, "Gd": 0.01}, "lowest_empty_state_shares": {"O": 0.51, "Si": 0.29, "Hf": 0.02, "Yb": 0.07, "Gd": 0.1}, "threshold_shift_V": -1.221, "largest_force_left_eV_per_angstrom": 0.148, "dopants": {"Gd": {"effective_coordination_number": 4.98, "oxygen_bond_angstrom": 2.262, "share_of_its_oxygens_on_Si": 0.4, "share_of_its_oxygens_on_Hf": 0.6}, "Yb": {"effective_coordination_number": 5.39, "oxygen_bond_angstrom": 2.209, "share_of_its_oxygens_on_Si": 0.44, "share_of_its_oxygens_on_Hf": 0.56}}, "Si_O_Si_bridges": 41, "oxygens_on_one_Si": 13, "O_O_bonds": 0}, "structure_from_the_learned_potentials": {"cell_angstrom": [10.5, 10.5, 29.0], "elements": "O O O O O Si Si O O O O O O O Si O O Si O O O Si Si Si Si O O Si O O O Si O Si O O O O O O O Si O O O Si O Si O O Si Si O O Si O Si O O Si Si O O O Si O Si O O Si O Si Hf Hf Hf Hf Hf O O O O Hf O O Hf O Hf Hf Hf O O O O Hf O Hf O O O O O O O O O O O O O O O Hf Hf O Hf O Hf O O O Hf O Hf O O O O Hf O Hf O Hf Hf Hf O O O O O O O O O Hf O Yb O Gd O O Yb Gd Yb O Yb O O Gd O O O O O Gd", "tags": "11101111001111100001111010001011000001101101100001000001001011000110000121212121212221212211122211122221221121121221221211112211111121221221221111111111111111111111", "positions_angstrom": [[9.118, 7.898, 14.035], [2.667, 7.295, 10.421], [2.026, 4.789, 10.099], [6.349, 4.383, 5.773], [7.098, 8.924, 9.341], [8.972, 6.527, 14.856], [2.722, 5.782, 11.206], [8.004, 6.613, 16.156], [3.03, 7.819, 6.125], [0.044, 4.913, 8.503], [0.32, 0.596, 9.628], [5.706, 3.089, 12.84], [7.685, 9.728, 11.877], [5.452, 7.094, 11.913], [2.106, 0.908, 9.9], [4.617, 9.996, 6.293], [5.6, 1.878, 5.779], [1.66, 4.864, 8.559], [2.139, 3.711, 7.527], [0.297, 0.179, 14.286], [7.904, 7.13, 11.133], [5.321, 3.814, 11.499], [2.509, 8.601, 9.479], [7.954, 4.515, 6.037], [6.501, 6.348, 10.894], [3.749, 8.804, 8.474], [10.024, 2.492, 7.459], [2.183, 3.877, 5.906], [5.064, 2.662, 10.338], [4.959, 3.397, 7.852], [4.082, 4.899, 11.44], [9.956, 1.478, 13.824], [3.728, 3.622, 5.476], [8.817, 10.15, 6.173], [9.662, 0.844, 5.441], [1.021, 2.878, 5.311], [1.15, 9.013, 8.472], [8.647, 5.041, 14.218], [6.175, 6.536, 9.301], [2.187, 6.271, 7.964], [8.364, 1.374, 14.111], [5.161, 7.168, 13.526], [5.723, 0.973, 8.252], [9.551, 8.825, 10.191], [1.585, 2.157, 10.802], [6.803, 7.678, 8.324], [1.872, 5.429, 5.498], [10.202, 9.527, 8.956], [5.679, 7.827, 7.155], [2.509, 9.95, 10.452], [5.149, 3.364, 6.224], [10.038, 2.383, 5.831], [9.385, 9.998, 7.674], [8.171, 4.303, 7.652], [5.798, 0.552, 6.67], [3.22, 1.462, 8.884], [9.48, 3.697, 8.4], [8.848, 3.365, 5.291], [9.482, 2.967, 9.884], [4.233, 8.568, 6.96], [7.985, 8.706, 10.722], [6.619, 4.763, 11.114], [7.244, 10.468, 6.29], [8.555, 5.945, 5.52], [9.135, 7.288, 6.24], [1.99, 6.001, 12.605], [4.748, 2.137, 8.871], [8.223, 7.359, 7.599], [0.26, 7.228, 6.417], [1.817, 6.752, 6.453], [8.934, 8.699, 5.438], [10.45, 1.955, 10.698], [0.909, 1.336, 23.273], [5.202, 4.87, 19.586], [3.504, 3.086, 22.188], [10.359, 8.317, 19.523], [8.752, 6.586, 22.165], [3.757, 3.083, 20.038], [2.387, 4.835, 21.893], [6.336, 8.186, 17.757], [7.632, 4.837, 21.88], [2.509, 3.069, 18.34], [4.874, 3.09, 23.662], [7.316, 10.08, 23.698], [6.168, 1.334, 23.284], [9.021, 6.568, 19.992], [3.504, 6.588, 22.185], [7.762, 3.143, 18.191], [8.75, 10.086, 22.164], [2.061, 3.084, 23.709], [3.063, 2.803, 16.236], [1.025, 6.518, 19.632], [2.981, 6.502, 16.163], [6.169, 4.836, 23.282], [10.119, 3.086, 23.64], [0.913, 4.833, 23.275], [3.719, 10.021, 20.053], [1.334, 8.371, 17.942], [9.012, 1.411, 18.055], [4.914, 1.342, 21.703], [4.914, 8.336, 21.701], [7.318, 6.586, 23.696], [2.059, 6.586, 23.702], [1.027, 10.111, 19.747], [7.633, 8.335, 21.877], [10.161, 1.339, 21.683], [6.312, 3.14, 19.81], [9.005, 3.115, 19.997], [10.162, 8.34, 21.685], [3.746, 4.79, 18.125], [6.356, 1.544, 17.875], [6.17, 8.333, 23.28], [7.75, 6.626, 18.144], [7.317, 3.087, 23.698], [0.913, 8.337, 23.273], [6.322, 6.593, 19.763], [3.502, 10.089, 22.184], [4.873, 10.089, 23.656], [6.228, 10.092, 19.692], [2.058, 10.087, 23.706], [2.521, 10.02, 18.396], [8.209, 3.242, 16.248], [5.238, 1.395, 19.688], [9.03, 10.09, 20.025], [10.12, 6.587, 23.639], [4.873, 6.588, 23.661], [1.03, 3.003, 19.73], [5.183, 8.301, 19.564], [9.013, 8.303, 18.057], [2.481, 6.616, 18.185], [5.623, 2.906, 15.514], [10.397, 4.805, 19.567], [8.75, 3.087, 22.165], [10.318, 1.296, 19.551], [2.386, 1.338, 21.89], [10.161, 4.834, 21.687], [3.344, 10.35, 16.11], [2.388, 8.34, 21.892], [4.912, 4.841, 21.702], [1.304, 1.246, 17.75], [10.117, 10.092, 23.638], [7.632, 1.335, 21.887], [3.749, 6.621, 19.946], [4.954, 1.322, 16.397], [3.824, 8.369, 18.014], [7.296, 3.332, 14.255], [9.071, 4.863, 18.05], [7.791, 9.592, 13.992], [6.231, 8.133, 14.285], [1.193, 4.638, 17.772], [4.837, 8.602, 15.977], [1.781, 7.131, 14.382], [1.661, 1.202, 15.651], [6.167, 10.313, 15.847], [10.049, 4.251, 16.054], [0.041, 6.224, 15.4], [6.386, 4.858, 17.839], [7.702, 10.093, 18.1], [0.229, 2.66, 14.695], [3.858, 1.303, 18.21], [3.79, 7.975, 13.967], [5.203, 5.735, 14.273], [9.945, 1.719, 12.17], [4.478, 4.695, 15.991]]}, "structure_after_r2SCAN": {"cell_angstrom": [10.5, 10.5, 29.0], "elements": "O O O O O Si Si O O O O O O O Si O O Si O O O Si Si Si Si O O Si O O O Si O Si O O O O O O O Si O O O Si O Si O O Si Si O O Si O Si O O Si Si O O O Si O Si O O Si O Si Hf Hf Hf Hf Hf O O O O Hf O O Hf O Hf Hf Hf O O O O Hf O Hf O O O O O O O O O O O O O O O Hf Hf O Hf O Hf O O O Hf O Hf O O O O Hf O Hf O Hf Hf Hf O O O O O O O O O Hf O Yb O Gd O O Yb Gd Yb O Yb O O Gd O O O O O Gd", "tags": "11101111001111100001111010001011000001101101100001000001001011000110000121212121212221212211122211122221221121121221221211112211111121221221221111111111111111111111", "positions_angstrom": [[9.048, 7.873, 13.946], [2.617, 7.307, 10.411], [1.993, 4.773, 10.093], [6.349, 4.383, 5.773], [7.08, 8.916, 9.341], [8.835, 6.482, 14.726], [2.638, 5.799, 11.194], [7.866, 6.521, 16.025], [3.03, 7.819, 6.125], [0.044, 4.913, 8.503], [0.315, 0.596, 9.599], [5.436, 3.022, 12.79], [7.635, 9.698, 11.863], [5.451, 7.095, 11.852], [2.091, 0.916, 9.877], [4.617, 9.996, 6.293], [5.6, 1.878, 5.779], [1.66, 4.864, 8.559], [2.139, 3.711, 7.527], [-0.139, 0.119, 14.312], [7.91, 7.089, 11.087], [5.195, 3.825, 11.472], [2.503, 8.616, 9.48], [7.954, 4.515, 6.037], [6.496, 6.312, 10.874], [3.749, 8.804, 8.474], [10.024, 2.492, 7.459], [2.183, 3.877, 5.906], [4.964, 2.69, 10.3], [4.959, 3.397, 7.852], [4.02, 4.968, 11.411], [9.685, 1.492, 13.76], [3.728, 3.622, 5.476], [8.817, 10.15, 6.173], [9.662, 0.844, 5.441], [1.021, 2.878, 5.311], [1.15, 9.013, 8.472], [8.492, 5.031, 14.037], [6.202, 6.494, 9.269], [2.187, 6.271, 7.964], [8.084, 1.488, 13.912], [5.112, 7.1, 13.463], [5.723, 0.973, 8.252], [9.536, 8.836, 10.187], [1.563, 2.156, 10.782], [6.803, 7.678, 8.324], [1.872, 5.429, 5.498], [10.202, 9.527, 8.956], [5.679, 7.827, 7.155], [2.501, 9.967, 10.45], [5.149, 3.364, 6.224], [10.038, 2.383, 5.831], [9.385, 9.998, 7.674], [8.171, 4.303, 7.652], [5.798, 0.552, 6.67], [3.188, 1.441, 8.826], [9.48, 3.697, 8.4], [8.848, 3.365, 5.291], [9.469, 2.964, 9.871], [4.233, 8.568, 6.96], [7.974, 8.678, 10.723], [6.55, 4.724, 11.142], [7.244, 10.468, 6.29], [8.555, 5.945, 5.52], [9.135, 7.288, 6.24], [1.82, 5.985, 12.54], [4.713, 2.126, 8.849], [8.223, 7.359, 7.599], [0.26, 7.228, 6.417], [1.817, 6.752, 6.453], [8.934, 8.699, 5.438], [10.425, 1.942, 10.678], [0.58, 1.253, 23.089], [4.903, 4.806, 19.427], [3.174, 3.003, 22.004], [10.052, 8.244, 19.364], [8.422, 6.503, 21.981], [3.447, 2.987, 19.865], [2.058, 4.752, 21.708], [6.032, 8.052, 17.58], [7.303, 4.754, 21.696], [2.202, 2.993, 18.2], [4.545, 3.007, 23.477], [6.987, 9.997, 23.514], [5.839, 1.251, 23.1], [8.71, 6.494, 19.823], [3.175, 6.505, 22.001], [7.464, 3.069, 18.039], [8.42, 10.003, 21.98], [1.731, 3.001, 23.525], [2.785, 2.723, 16.11], [0.712, 6.434, 19.45], [2.752, 6.503, 16.035], [5.84, 4.753, 23.097], [9.789, 3.003, 23.456], [0.584, 4.75, 23.091], [3.395, 9.943, 19.901], [1.039, 8.3, 17.804], [8.715, 1.365, 17.878], [4.584, 1.259, 21.518], [4.585, 8.253, 21.517], [6.988, 6.503, 23.512], [1.73, 6.503, 23.518], [0.707, 10.038, 19.584], [7.304, 8.252, 21.693], [9.832, 1.256, 21.499], [6.001, 3.093, 19.648], [8.687, 3.027, 19.83], [9.832, 8.257, 21.501], [3.419, 4.721, 17.999], [6.045, 1.522, 17.734], [5.841, 8.25, 23.096], [7.47, 6.543, 17.991], [6.988, 3.004, 23.514], [0.583, 8.254, 23.088], [6.014, 6.513, 19.604], [3.173, 10.006, 22.0], [4.544, 10.006, 23.472], [5.882, 10.017, 19.488], [1.729, 10.004, 23.521], [2.212, 9.948, 18.271], [7.94, 3.232, 16.104], [4.927, 1.342, 19.525], [8.718, 10.022, 19.847], [9.79, 6.504, 23.455], [4.544, 6.505, 23.477], [0.714, 2.921, 19.569], [4.879, 8.218, 19.408], [8.718, 8.216, 17.907], [2.19, 6.561, 18.047], [5.35, 2.828, 15.391], [10.094, 4.723, 19.422], [8.421, 3.004, 21.981], [9.998, 1.217, 19.391], [2.056, 1.255, 21.706], [9.832, 4.751, 21.503], [3.069, 10.277, 15.899], [2.059, 8.257, 21.707], [4.582, 4.758, 21.518], [1.014, 1.174, 17.614], [9.788, 10.009, 23.454], [7.303, 1.252, 21.702], [3.439, 6.565, 19.772], [4.67, 1.262, 16.256], [3.525, 8.334, 17.867], [7.023, 3.424, 14.168], [8.762, 4.779, 17.931], [7.698, 9.604, 13.998], [6.113, 8.114, 14.241], [0.89, 4.543, 17.621], [4.582, 8.537, 15.868], [1.534, 7.207, 14.273], [1.403, 1.14, 15.552], [5.904, 10.263, 15.782], [9.8, 4.216, 15.97], [-0.109, 6.142, 15.286], [6.062, 4.801, 17.656], [7.379, 10.02, 17.898], [0.017, 2.632, 14.604], [3.555, 1.202, 18.048], [3.686, 7.827, 13.85], [5.209, 5.643, 14.168], [9.905, 1.631, 12.116], [4.242, 4.65, 15.877]]}, "run_times": ["melt and quench of 2 cells with the learned potential PET-MAD, 64 runs (164 atoms): 2,868 to 4,470 s each on 4 vCPUs (AMD EPYC, Intel Xeon).", "r²SCAN relaxation in VASP, 128 runs (164 atoms): 917 to 5,126 s each on 16 vCPUs (AMD EPYC, Intel Xeon).", "HSE06 single point in VASP, 4 runs (164 atoms): 1,371 to 2,022 s each on 16 vCPUs (AMD EPYC, Intel Xeon)."]}